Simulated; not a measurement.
{"formula": "Co3GaSn5", "space_group": "C2/m", "property": "electric field gradients and quadrupole couplings", "method": {"name": "r²SCAN", "program": "dft", "known_error": "In our tests on 74 crystals, none a known magnet or with a U, 83 quadrupole couplings lay typically 10% from the measured ones, but small ones can be far off, and in four salts with nearly degenerate d orbitals Fe's Mössbauer splittings were mostly 1.6 to 3 times too large."}, "notes": ["The gradients are for atoms at rest. Vzz is the tensor's principal value of largest size. A coupling is the size of eQVzz/h, for the isotope's tabulated quadrupole moment Q (Stone, IAEA, INDC(NDS)-0833, 2021). A site's number counts its element's sites in the structure's order.", "Spin–orbit coupling is left out, which can move the gradients at and beside Sn. In our tests it moved some heavy elements' by next to nothing, and Bi's in Bi₂Se₃ by over half.", "The gradients are those of the magnetic state, whose order, uneven filling of the orbitals or slight distortion can give a site a gradient or an asymmetry that the structure's symmetry forbids. Where it makes a site's atoms differ, the largest is given. An NQR line leaves out the hyperfine field of that order, which would split it.", "The remaining notes are on the crystal's structure and ground state.", "r²SCAN puts the magnetic metals Cr, Fe and Co too low in energy beside many of their compounds, so one that has been made can seem unstable, most of all where that element is among its competing phases. r²SCAN puts grey tin, the reference for Sn, about 0.1 eV per atom too far below white tin, the metal (against the real difference in Mehl et al., arXiv:2010.07168). So a metal's formation energy can be about 0.1 eV too high for each Sn atom, as our fit to measured intermetallics also finds, with a wide scatter. That changes its energy above the hull only where elemental Sn is a competing phase.", "r²SCAN can give a metal moments that are too large, or that the real one lacks, and can choose the wrong order."], "caution": "Some of these results are doubtful; see the notes after them.", "values": {"sites": {"Co1": {"Vzz_1e21_V_per_m2": -1.73, "asymmetry": 0.28, "isotope": "59Co", "quadrupole_coupling_size_MHz": 17.6, "highest_NQR_line_MHz": 3.73}, "Co2": {"Vzz_1e21_V_per_m2": 5.23, "asymmetry": 0.85, "isotope": "59Co", "quadrupole_coupling_size_MHz": 53.1, "highest_NQR_line_MHz": 10.5}, "Co3": {"Vzz_1e21_V_per_m2": -1.86, "asymmetry": 0.34, "isotope": "59Co", "quadrupole_coupling_size_MHz": 18.9, "highest_NQR_line_MHz": 4.01}, "Co4": {"Vzz_1e21_V_per_m2": 3.52, "asymmetry": 0.12, "isotope": "59Co", "quadrupole_coupling_size_MHz": 35.8, "highest_NQR_line_MHz": 7.65}, "Ga": {"Vzz_1e21_V_per_m2": -16.2, "asymmetry": 0.87, "Vzz_axis": "towards a neighbouring Co", "isotope": "69Ga", "quadrupole_coupling_size_MHz": 67.1, "highest_NQR_line_MHz": 37.5}, "Sn1": {"Vzz_1e21_V_per_m2": -34.8, "asymmetry": 0.81}, "Sn2": {"Vzz_1e21_V_per_m2": -35.1, "asymmetry": 0.92}, "Sn3": {"Vzz_1e21_V_per_m2": 33.0, "asymmetry": 0.5}, "Sn4": {"Vzz_1e21_V_per_m2": -32.8, "asymmetry": 0.94}}}, "structure": {"cell": {"a": 10.838, "b": 8.725, "c": 9.193, "beta": 121.56}, "sites": [["Co", "2a", 0, 0, 0], ["Co", "2c", 0, 0, 0.5], ["Co", "4i", 0.304, 0, 0.3096], ["Co", "4i", 0.3381, 0, 0.8272], ["Ga", "4i", 0.0849, 0, 0.3057], ["Sn", "4g", 0, 0.281, 0], ["Sn", "4i", 0.2316, 0, 0.0077], ["Sn", "4i", 0.437, 0, 0.6321], ["Sn", "8j", 0.1706, 0.2182, 0.6568]], "relaxed_in": "r²SCAN", "starting_structure": "a calculated one from the Alexandria database"}, "ground_state": {"method": "r²SCAN", "program": "dft", "energy_above_hull_meV_per_atom": 123, "magnetic_order": "ferromagnetic"}, "notes_on_the_results": {"notes": ["By Löwdin's projections, Ga's p orbital along the axis of Vzz holds 0.89 electrons, and the two across it 0.57 each on average. These counts move charge from anions to cations, so they compare only between sites with like neighbours, and to about 0.03 electron. In our tests such counts followed large changes of a gradient, but not always those of about 10%.", "At Co1, Co2, Co3, Co4, Sn1, Sn2, Sn3 and Sn4, a coarser mesh of k-points may change the gradient by up to a quarter, or by 0.04 × 10²¹ V/m² where it is small.", "Where the asymmetry is near 1, Vzz's sign and axis say little."]}, "run_times": {"this_property": ["r²SCAN single point with electric field gradients, 2 runs (18 atoms, spin-polarised): 2.0 min (245 k-points) and 4.5 min (512 k-points) on 16 vCPUs (AMD EPYC).", "r²SCAN single point (18 atoms, 300 k-points, spin-polarised): 3.3 min on 16 vCPUs (AMD EPYC).", "Together these used 2.6 vCPU-hours."]}}